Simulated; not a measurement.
{"formula": "FeRu5Ga6", "space_group": "Immm", "property": "orbital make-up of the electronic states", "method": {"name": "r²SCAN, with Löwdin's projections of the states", "program": "our DFT code", "known_error": "In our tests on 61 crystals, our DFT code and VASP agreed within 0.05 eV on a centre and 1 point on a share nine times in ten, but another choice of orbitals often changes a share by 10 to 60% of itself, and typically moves a centre by 0.1 eV, or by 0.3 for an early metal's d and 0.7 for a metal's p."}, "notes": ["Our DFT code projects the states on free atoms' orbitals, made orthogonal by Löwdin's method, and our own script averages over energy, so counts and shares are approximate.", "A shell's centre is the mean energy of the middle 80% of its filled states, over all its element's atoms, and its marks are the means around their 10% and 90% points. Its count includes its share of the bonds, so a formally empty shell has one too.", "Energies are from the Fermi level, and states are counted down to −12 eV, or −17 for Ga 4s and Ga 4p. A shell may have gaps between its marks, so its centre is a mean and needn't be a level. Weight in a distant band can pull a mark far out, and the centre too.", "Densities of states are of both spins, and are converged to about 5%, except beside narrow peaks and in dips. Those at the Fermi level are averaged over about 0.1 eV, so beside a steep edge they take in its tail.", "The rest of the states lies in shells that aren't named, such as most elements' outer s, or in no orbital, as between the atoms. Most metals' empty p shells aren't projected on, so their neighbours' counts and shares take in part of that weight.", "The remaining notes are on the crystal's structure and ground state.", "r²SCAN puts the magnetic metals Cr, Fe and Co too low in energy beside many of their compounds, so one that has been made can seem unstable, most of all where that element is among its competing phases.", "r²SCAN can give a metal moments that are too large, or that the real one lacks, and can choose the wrong order."], "caution": "The crystal's structure or ground state is in some doubt; see the notes after the results.", "structure": {"cell": {"a": 4.208, "b": 6.096, "c": 12.669}, "sites": [["Fe", "2a", 0, 0, 0], ["Ru", "2d", 0.5, 0, 0.5], ["Ru", "4i", 0, 0, 0.3294], ["Ru", "4j", 0.5, 0, 0.1502], ["Ga", "4h", 0, 0.2292, 0.5], ["Ga", "8l", 0, 0.2598, 0.1719]], "relaxed_in": "r²SCAN", "starting_structure": "a calculated one from the Alexandria database"}, "values": {"filled_shells": {"Fe 3d": {"electrons_per_atom": 6.5, "centre_eV": -3.42, "lower_mark_eV": -5.1, "upper_mark_eV": -1.2}, "Ru 4d": {"electrons_per_atom": 7.5, "centre_eV": -2.27, "lower_mark_eV": -5.2, "upper_mark_eV": -0.6}, "Ga 4s": {"electrons_per_atom": 1.0, "centre_eV": -7.67, "lower_mark_eV": -9.9, "upper_mark_eV": -4.7}, "Ga 4p": {"electrons_per_atom": 2.1, "centre_eV": -4.22, "lower_mark_eV": -8.3, "upper_mark_eV": -1.3}}, "states_at_the_fermi_level_per_eV_per_atom": 0.29, "mean_states_per_eV_per_atom_in_ranges_from_the_fermi_level": {"−1.5 to 0 eV": 0.89, "−0.3 to 0 eV": 0.35, "0 to 0.3 eV": 0.29, "0 to 1.5 eV": 0.42}, "shares_at_the_fermi_level_percent": {"Ru 4d": 66, "Ga 4p": 17, "Fe 3d": 10, "Ga 4s": 1, "the rest": 6}, "states_at_the_fermi_level_per_eV_per_atom_of_its_element": {"Fe 3d": 0.34, "Ru 4d": 0.45, "Ga 4s": 0.008, "Ga 4p": 0.094}}, "ground_state": {"method": "r²SCAN", "program": "our DFT code", "energy_above_hull_meV_per_atom": 32, "magnetic_order": "antiferromagnetic", "kind_of_order_is_decided_in_this_method": false}, "notes_on_the_results": {"notes": ["Within 1.5 eV of the Fermi level the density of states, per eV and atom and averaged over about 0.1 eV, is highest (1.34) at −0.80 eV. It stays above half of that from −2.12 to −0.38 eV, which reaches beyond those 1.5 eV. Within 1.5 eV of the Fermi level it is lowest (0.27) at +0.30 eV.", "The remaining notes are on the crystal's structure and ground state.", "The magnetic order is undecided, since the lowest states are too close to rank with confidence."]}, "run_times": {"this_property": ["Our DFT code, r²SCAN single point with density of states (24 atoms, 162 k-points, 1,056-point k-mesh for the density of states, spin-polarised): 4.8 min on 16 vCPUs (AMD EPYC)."]}}